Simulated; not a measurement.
{"formula": "Pd5Pt4Ag", "space_group": "P4/mmm", "property": "optical response and colour of a metal", "method": {"name": "r²SCAN", "program": "dft", "known_error": "In our tests on 21 metals, its reflectance near 633 nm missed the measured one by 4 percentage points in the median, but by 19 to 28 in copper, TiN and AuAl₂, and in an earlier test by 38 in VN."}, "notes": ["The spectrum is that of independent particles, without local fields or spin–orbit coupling. The free electrons' damping isn't calculated, but taken as 0.1 eV. The transitions between bands are smeared by 0.1 eV, and their lifetimes, which would smooth peaks and dips, are left out.", "A reflectance is a flat surface's at normal incidence, and the colour is that of its mirror reflection in daylight. They and ε are means over polarisations. The film is free-standing and has that mean ε, and the sunlight is AM1.5G. The sphere is far smaller than the wavelength, and a value for a range is a mean over photon energy.", "These are the figures of the magnetic order that is given, and can change much with that order. The plasma energy and colour can be far off if the moments are false.", "The lowest plasmon is taken as the first energy at which ε₁ rises through zero with an ε₂ under 2, or under 5 if that zero is sharp."], "caution": "The crystal's structure or ground state is in some doubt; see the notes after the results.", "structure": {"cell": {"a": 2.773, "c": 19.843}, "sites": [["Pd", "1a", 0, 0, 0], ["Pd", "2g", 0, 0, 0.1979], ["Pd", "2g", 0, 0, 0.3957], ["Pt", "2h", 0.5, 0.5, 0.0992], ["Pt", "2h", 0.5, 0.5, 0.2965], ["Ag", "1d", 0.5, 0.5, 0.5]], "relaxed_in": "r²SCAN", "starting_structure": "a calculated one from the Alexandria database"}, "values": {"unscreened_plasma_energy_of_free_electrons_eV": 5.95, "least_unscreened_plasma_energy_over_polarisations_eV": 4.71, "polarisation_of_plasmon_and_onset": "across c", "lowest_plasmon_eV": null, "interband_onset_eV": null, "reflectance_percent": {"450 nm": 66, "550 nm": 72, "633 nm": 76, "650 nm": 77}, "permittivity_at_633_nm": {"ε1": -20, "ε2": 19}, "interband_ε2": {"0.5 eV": 124, "0.75 eV": 65, "1 eV": 47, "1.25 eV": 37, "1.5 eV": 31, "2 eV": 18, "3 eV": 11, "5 eV": 4.3}, "plasmonic_quality_−ε1/ε2_at_633_nm": 1.0, "colour_CIELAB": {"L*": 88, "a*": 1, "b*": 4, "C*": 5}, "sunlight_absorbed_by_an_opaque_piece_percent": 23, "daylight_through_a_10_nm_film_percent": 21, "width_of_hyperbolic_range_eV": 0.0, "absorption_of_a_small_sphere_in_water_um2_per_um3": {"400 to 700 nm": 14, "700 to 1350 nm": 2.5}, "mean_interband_ε2_from_800_to_2500_nm": 54}, "ground_state": {"method": "r²SCAN", "program": "dft", "energy_above_hull_meV_per_atom": 16, "magnetic_order": "ferromagnetic", "kind_of_order_is_decided_in_this_method": false}, "notes_on_the_results": {"notes": ["The free electrons' plasma energy is 5.95 eV (6.5 across c and 4.7 along c). The plasmon is given for light polarised across c, where the crystal conducts best. That polarisation's ε₁ first rises through zero at 7.32 eV, but with an ε₂ of 2.9 that is too damped to count as a plasmon. With such a loss a zero counts only if its width is under a fifth of its energy, and this one's width is more than that energy. That polarisation has no plasmon up to 24 eV.", "For light polarised across c, the ε₂ of the transitions between bands is already over 1 at 0.3 eV, the lowest energy that is looked at, so no onset is given.", "At 633 nm, depending on the polarisation, it reflects 77% across c and 75% along c, a contrast of 2 points.", "The absorption of a small sphere of it in water has no strong, clear peak between 0.5 and 5 eV, but rises to 119 μm² per μm³ by 5 eV. The sphere's plasmon needs ε₁ near −3.5 and a small ε₂.", "The remaining notes are on the crystal's structure and ground state.", "The magnetic order is undecided, since the lowest states are too close to rank with confidence. DFT often gives a metal weak moments that the real one lacks, so this one's may not be real.", "The moments vanish in a run with spin–orbit coupling, so the magnetic order that is given may exist only without it."]}, "run_times": {"this_property": ["r²SCAN single point with independent-particle optics (10 atoms, 676 k-points, 338-point k-mesh for the optics, 188 bands, k·p interpolation between the k-points, spin-polarised): 2.2 min on 16 vCPUs (AMD EPYC)."]}}